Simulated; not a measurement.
{"material": "amorphous Bi₁₃Al₈Te₇₉ oxide", "family": "optical oxide films and glasses", "design": {"base": "Te", "second": "Bi", "second_percent": 13, "third": "Al", "third_percent": 8, "fourth": null, "fourth_percent": 0}, "nominal_atomic_percent": {"Al": 2.76, "Bi": 4.49, "O": 65.46, "Te": 27.29}, "method": "One cell of this glass, which learned potentials quenched from the melt and DFT then relaxed. One cell's values scatter about the glass's. Springs kept the hot anions from pairing. So fast a quench leaves more disorder than a real glass has, and the composition may really crystallise or unmix. VASP then calculated the cells in r²SCAN+rVV10 at one k-point, without spin. A learned potential proposes how the ions follow a strain or a field, and directions in which it slides are pinned. That can leave one cell's modulus a fifth too high. The moduli are Voigt's averages, an upper bound. Neighbours are counted within 1.32 times the cation's usual distance to its three nearest anions, and their means are over the cations. The mean bond length averages each kind of bond's median. The formation energy is from the elements' crystals and molecules, with no correction. The electrons' responses are plain r²SCAN's. The spectrum is of independent electrons on a finer mesh, with the empty bands raised by HSE06's shift. Tauc's line is fitted where α is 30,000 to 200,000 per cm, and no gap is given where it ends well below the cells' lowest transitions. The index is at 633 nm, from ε∞ in a finite field, with that spectrum's dispersion.", "check_against_measurements": {"summary": "Against measurements on dense films and bulk glasses of oxides and oxynitrides, this method's mean error, and its root-mean-square error in a change, were: density 1% low and 5% (45 cases); Young's modulus 18% low and 21% (29 cases); index 1% high and 3% (34 cases); dielectric constant κ 3% low and 37% (76 cases); Tauc gap 13% low and 23% (31 cases, and 1 with no value). Over amorphous materials of all sorts, they were 1% high and 2% for 50 bond lengths, and 1% high and 13% for 53 coordination numbers. No formation energy or thermal conductivity was compared.", "properties": {"density": {"bar": "met", "least_change_taken_as_resolved": "12%"}, "Young's modulus": {"bar": "missed, with an error in a change of 21% (23% among films), against a bar of 11% and 64% for predicting no change", "least_change_taken_as_resolved": "26%"}, "refractive index": {"bar": "missed, with an error in a change of 4.1% among films, against a bar of 3.5% and 19% for predicting no change", "least_change_taken_as_resolved": "7%"}, "dielectric constant κ": {"bar": "missed, with an error in a change of 37% (45% among films), against a bar of 15% and 90% for predicting no change", "least_change_taken_as_resolved": "57%"}, "Tauc gap": {"bar": "missed, with an error in a change of 23%, against a bar of 9% and 39% for predicting no change", "least_change_taken_as_resolved": "26%"}, "mean bond length": {"bar": "missed, with an error in a change of 2.7% among films, against a bar of 2% and 22% for predicting no change", "least_change_taken_as_resolved": "4%"}, "mean coordination number": {"bar": "missed, with an error in a change of 13% (15% among films), against a bar of 10% and 69% for predicting no change", "least_change_taken_as_resolved": "17%"}}}, "atoms_in_the_cell": {"Al": 3, "Bi": 3, "O": 65, "Te": 28}, "density_g_per_cm3": 5.687, "youngs_modulus_gpa": 49.241, "mean_coordination": 4.324, "mean_bond_length_angstrom": 2.0, "formation_energy_ev_per_atom": -1.266, "bulk_modulus_gpa": 30.179, "shear_modulus_gpa": 20.048, "failures": [], "structure_from_the_learned_potential": {"cubic_cell_side_angstrom": 11.467, "positions_angstrom": {"Al": [[6.22, 8.409, 8.919], [5.768, 11.08, 8.35], [6.372, 10.182, 4.133]], "Bi": [[1.361, 10.648, 7.422], [8.984, 6.474, 9.919], [10.902, 1.932, 4.639]], "O": [[11.428, 1.012, 7.211], [4.167, 8.047, 3.935], [7.462, 7.535, 7.936], [4.37, 2.016, 1.802], [10.346, 5.611, 7.242], [2.606, 11.007, 9.827], [7.546, 10.992, 8.505], [7.369, 4.14, 3.108], [0.164, 10.361, 2.69], [11.143, 6.915, 5.079], [4.915, 8.213, 0.656], [6.887, 10.354, 0.453], [3.178, 9.317, 7.836], [4.13, 11.308, 0.298], [5.353, 0.946, 9.566], [5.376, 0.653, 6.944], [9.397, 0.385, 2.938], [10.718, 1.569, 10.18], [5.856, 9.431, 7.378], [1.362, 9.031, 0.465], [10.064, 10.328, 9.21], [3.329, 5.829, 6.64], [5.839, 2.165, 4.697], [7.658, 9.563, 3.076], [10.78, 3.967, 0.169], [1.942, 11.312, 5.331], [4.904, 5.734, 2.508], [8.589, 2.232, 4.732], [5.229, 9.833, 9.638], [5.471, 11.028, 2.784], [10.014, 8.216, 7.479], [11.376, 6.358, 11.13], [4.896, 3.337, 7.116], [10.962, 7.602, 2.289], [1.676, 2.43, 0.504], [9.413, 4.134, 9.37], [4.658, 10.268, 5.047], [5.792, 5.19, 5.21], [2.934, 1.428, 8.233], [8.667, 2.185, 0.585], [7.757, 4.325, 7.127], [2.689, 6.518, 10.523], [11.1, 10.834, 0.1], [7.257, 8.084, 10.405], [0.589, 3.706, 4.245], [10.077, 9.261, 4.215], [1.878, 1.367, 3.009], [0.907, 9.004, 9.222], [4.324, 4.678, 9.083], [1.344, 5.258, 1.371], [3.44, 4.348, 0.074], [10.264, 3.172, 6.444], [6.459, 8.517, 5.059], [8.941, 6.334, 0.572], [7.324, 11.281, 5.123], [9.933, 2.957, 2.765], [1.89, 3.315, 6.865], [9.097, 1.659, 8.304], [8.401, 6.734, 5.568], [0.769, 8.955, 6.107], [7.112, 5.287, 9.76], [2.713, 10.185, 2.781], [3.3, 3.7, 4.797], [4.783, 7.347, 9.137], [2.233, 6.068, 3.816]], "Te": [[10.583, 2.147, 0.617], [9.416, 10.037, 2.506], [6.958, 1.408, 6.036], [8.247, 8.405, 6.434], [8.863, 0.234, 9.699], [0.115, 7.3, 6.956], [7.666, 3.648, 8.977], [5.478, 4.114, 3.71], [3.443, 2.21, 6.523], [6.739, 8.452, 0.79], [4.523, 5.811, 10.59], [3.576, 1.185, 10.132], [10.633, 5.753, 1.407], [5.708, 0.425, 1.132], [3.237, 0.119, 3.983], [3.41, 9.095, 9.716], [0.332, 8.389, 3.865], [1.405, 10.785, 1.295], [4.728, 8.568, 5.916], [3.449, 6.954, 2.623], [5.0, 5.289, 7.206], [2.68, 2.909, 2.012], [11.164, 9.153, 10.647], [1.789, 4.752, 5.359], [9.2, 4.917, 5.906], [1.551, 4.926, 10.984], [10.941, 2.511, 8.223], [8.138, 2.28, 2.819]]}}, "structure_relaxed_by_dft": {"cubic_cell_side_angstrom": 11.582, "positions_angstrom": {"Al": [[6.291, 8.51, 9.005], [5.863, 11.197, 8.425], [6.439, 10.311, 4.18]], "Bi": [[1.4, 10.75, 7.49], [9.099, 6.535, 10.035], [10.971, 1.988, 4.697]], "O": [[11.56, 1.038, 7.283], [4.108, 8.071, 4.094], [7.55, 7.65, 8.033], [4.374, 1.961, 1.853], [10.467, 5.694, 7.287], [2.698, 11.114, 9.879], [7.639, 11.115, 8.63], [7.383, 4.106, 3.106], [0.177, 10.426, 2.664], [11.268, 7.029, 5.131], [4.963, 8.254, 0.599], [6.884, 10.433, 0.474], [3.237, 9.429, 7.889], [4.183, 11.392, 0.292], [5.393, 0.937, 9.637], [5.464, 0.65, 7.018], [9.54, 0.382, 3.016], [10.794, 1.628, 10.306], [5.956, 9.54, 7.448], [1.416, 9.161, 0.428], [10.168, 10.471, 9.344], [3.395, 5.881, 6.642], [5.889, 2.203, 4.751], [7.756, 9.747, 3.123], [10.883, 3.997, 0.204], [1.967, 11.36, 5.372], [4.994, 5.814, 2.641], [8.669, 2.271, 4.774], [5.281, 9.938, 9.699], [5.491, 11.077, 2.809], [10.102, 8.281, 7.552], [11.487, 6.402, 11.227], [4.888, 3.376, 7.179], [11.121, 7.662, 2.313], [1.734, 2.463, 0.541], [9.482, 4.21, 9.494], [4.697, 10.349, 5.101], [5.878, 5.137, 5.273], [2.97, 1.496, 8.346], [8.778, 2.183, 0.625], [7.872, 4.418, 7.236], [2.715, 6.587, 10.597], [11.3, 10.978, 0.08], [7.323, 8.19, 10.507], [0.569, 3.775, 4.329], [10.172, 9.341, 4.207], [1.896, 1.361, 3.072], [0.92, 9.156, 9.294], [4.342, 4.799, 9.118], [1.377, 5.314, 1.342], [3.503, 4.449, 0.023], [10.323, 3.212, 6.55], [6.521, 8.642, 5.089], [9.067, 6.372, 0.57], [7.352, 11.45, 5.167], [10.017, 2.98, 2.802], [1.863, 3.359, 6.941], [9.214, 1.647, 8.395], [8.486, 6.8, 5.682], [0.711, 9.09, 6.21], [7.183, 5.363, 9.857], [2.731, 10.276, 2.826], [3.283, 3.704, 4.891], [4.823, 7.474, 9.211], [2.27, 6.026, 3.825]], "Te": [[10.68, 2.175, 0.615], [9.493, 10.168, 2.541], [6.984, 1.438, 6.098], [8.354, 8.469, 6.532], [8.955, 0.255, 9.797], [0.106, 7.413, 6.996], [7.747, 3.747, 9.071], [5.535, 4.101, 3.759], [3.406, 2.274, 6.616], [6.77, 8.534, 0.758], [4.547, 5.896, 10.641], [3.632, 1.168, 10.215], [10.779, 5.784, 1.37], [5.721, 0.389, 1.177], [3.254, 0.065, 4.044], [3.484, 9.189, 9.762], [0.302, 8.484, 3.861], [1.437, 10.875, 1.307], [4.828, 8.669, 5.986], [3.508, 6.974, 2.732], [5.04, 5.321, 7.236], [2.697, 2.86, 2.081], [11.325, 9.306, 10.737], [1.802, 4.802, 5.404], [9.3, 4.972, 6.004], [1.624, 4.979, 11.094], [11.036, 2.512, 8.293], [8.244, 2.276, 2.865]]}}, "run_times": ["melt and quench on the learned potential PET-MAD-S 1.6 (with VASP's single points, to correct its pressure), 6 runs (99 to 101 atoms): 3,565 to 7,773 s each on 4 vCPUs (AMD EPYC, Intel Xeon).", "r²SCAN+rVV10 relaxation in VASP, 6 runs (99 to 101 atoms): 460 to 1,570 s each on 16 vCPUs (AMD EPYC).", "r²SCAN response to a field in VASP, 4 runs (99 to 101 atoms): 1,471 to 6,855 s each on 16 vCPUs (AMD EPYC).", "a step, with no result: 1,917 s on 16 vCPUs (Intel Xeon).", "r²SCAN+rVV10 elastic constants in VASP, with no result: 1,122 s on 16 vCPUs (AMD EPYC).", "HSE06 levels in VASP, 4 runs (99 to 101 atoms): 178 to 265 s each on 16 vCPUs (AMD EPYC, Intel Xeon).", "r²SCAN optical spectrum in VASP, 4 runs (99 to 101 atoms): 609 to 845 s each on 16 vCPUs (AMD EPYC).", "r²SCAN+rVV10 force constants in VASP, 3 runs (99 to 101 atoms): 538 to 656 s each on 16 vCPUs (AMD EPYC).", "r²SCAN+rVV10 elastic constants in VASP, 5 runs (99 to 101 atoms): 818 to 2,106 s each on 16 vCPUs (AMD EPYC, Intel Xeon)."]}